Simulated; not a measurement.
{"formula": "Ca2Co2Sn2C", "space_group": "C2/m", "property": "magnetic moments under pressure", "method": {"name": "r²SCAN, from cells of slightly less and more volume with the shape and atoms relaxed, at 0 K", "program": "dft", "known_error": "In our tests of r²SCAN on three strongly magnetic metals, the net moment's fall with pressure was within 12% of the measured one in two of them, but three times too small in YFe₂, and in 29 crystals whose d ln m/d ln V was 1 or more, another meta-GGA found no magnetic order in half, and typically differed by a factor of two in the rest."}, "notes": ["The values leave out spin–orbit coupling.", "The remaining notes are on the crystal's structure and ground state.", "r²SCAN puts the magnetic metals Cr, Fe and Co too low in energy beside many of their compounds, so one that has been made can seem unstable, most of all where that element is among its competing phases.", "r²SCAN can give a metal moments that are too large, or that the real one lacks, and can choose the wrong order."], "structure": {"cell": {"a": 11.328, "b": 4.249, "c": 7.278, "beta": 129.07}, "sites": [["Ca", "4i", 0.4466, 0, 0.1726], ["Co", "4i", 0.1802, 0, 0.2688], ["Sn", "4i", 0.1678, 0, 0.6097], ["C", "2a", 0, 0, 0]], "relaxed_in": "r²SCAN", "starting_structure": "a calculated one from the Alexandria database"}, "values": {"log_moment_slope_with_log_volume": 2.05, "hydrostatic_bulk_modulus_GPa": 70.9}, "ground_state": {"method": "r²SCAN", "program": "dft", "energy_above_hull_meV_per_atom": 147, "magnetic_order": "antiferromagnetic"}, "notes_on_the_results": {"notes": ["With 2% less and more volume (steps of 0.02 in ln V), and the shape and atoms relaxed, in the same magnetic order, the pressure changes by +1.49 and −1.35 GPa, which is a bulk modulus of 70.9 GPa. Each 1% of volume changes a by 0.36%, b by 0.25% and c by 0.44%, and the angles too.", "The integral of the spin density's size, which is 0.28 μB per atom, changes by −4.16% when squeezed and by +4.03% when stretched, so d ln m/d ln V is 2.05."]}, "run_times": {"this_property": ["r²SCAN relaxation in a fixed cell, 9 runs (14 atoms, 320 k-points, spin-polarised): from 28 s (1 step) to 2.3 min (4 steps) on 16 vCPUs, summing to 13 min."]}}